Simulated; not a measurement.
{"fragment": "cyclo[CH2CH2CH2CH2CH2CH]", "formula": "C6H11", "face": "TiN(100)", "about": "Part of a network of reactions for the thermal atomic layer deposition of TiN on itself. The slab was cut from the crystal at rev-vdW-DF2's lattice (a = 4.230 Å), and is 6.4 Å thick, with its lowest 50% of atoms held and N and Ti outermost. In rev-vdW-DF2 it had the lowest surface energy of 6 endings with the film's own formula, of 6 low-index faces that aren't polar, each in its smallest cell. In rev-vdW-DF2's tests of this slab with Cl, CO and an adatom, a finer k-mesh than the energies' moved an energy of adsorption by up to 0.03 eV (1.4%), a wider cell (where the site was the same) by 0.010 eV (0.5%), and more held layers by 0.12 eV (6.2%), where the percentages are of those energies' mean size. Its low work function can bring the program's warning of density in the vacuum, but 7.5 Å more vacuum moved the energies of NH₃, NH₂ and Br by under 0.001 eV (0.1% of their binding). Vibrations are taken on a rigid slab, so by the reduced mass the stretch of a bond to one of its N, other than H's, can be a quarter or more too low.", "method": "Plane-wave PAW DFT. rev-vdW-DF2 made the structures and vibrations, from starts that learned potentials proposed, and r²SCAN+rVV10, optB88-vdW and RPBE are single points on those structures. optB88-vdW is close kin to rev-vdW-DF2, so their agreement shows little, and RPBE has no dispersion, so it binds large fragments too weakly. A star marks what is adsorbed. Each fragment is alone in its cell on a clean face, where a film that grows is crowded and rough. Energies are electronic, with no zero-point energy unless they say so. The slab is Ti48N48, with its lowest 48 atoms held, in a cell of 1.07 nm² by 25 Å, with a dipole correction. Its k-mesh is 2×2 shifted for structures and 3×3 for energies, which are extrapolated from a Gaussian smearing of 0.2 eV. Each energy had a search for lower electronic states. rev-vdW-DF2's also tested for a magnet, and the other methods have spin only where it found one. Free molecules and solids were relaxed in rev-vdW-DF2 too, in cells and meshes of their own, and each method has one cutoff for them and the slab. Atoms count as bonded within 1.22 times the sum of their covalent radii plus 0.1 Å, and hollows of different stacking aren't told apart. Wavenumbers are with the slab held still, so by the reduced mass the stretch of a bond to one of its atoms is too low, by up to about half where that atom is much the lighter.", "search": "The learned potential PET-MAD relaxed 112 starts, which were made by docking it at random sites. It then tried 96 changes to the lowest. Another learned potential relaxed 144 more starts. DFT relaxed 5 of the proposed structures.", "known_errors": ["Against 9 binding energies of H, O and small molecules on Ru, Rh and Ir, derived from measurements, the mean absolute error was 0.33 eV (29% of the mean size) in rev-vdW-DF2, 0.49 (43%) in r²SCAN+rVV10, 0.33 (29%) in optB88-vdW and 0.29 (25%) in RPBE. In rev-vdW-DF2, all of them were too strong. RPBE's error is mostly that of NH₃ and two alkanes, which it binds too weakly or not at all. In rev-vdW-DF2, 7 differences between them of over 0.2 eV (0.61 on average) were 25% off, and 100% had the right sign. So rev-vdW-DF2 missed our pass mark (0.2 eV and 25%, with differences under 50% off and 85% right in sign). Trends between faces are barely tested. No measured case had a halogen, a precursor or a large ligand, or was on Mo or a compound.", "A random 75 early fragments were searched again, about three times as hard and from another seed. In rev-vdW-DF2 that found a state over 0.1 eV lower (3% of a mean formation energy) in 6 of them, by at most 0.8 eV. The larger ones among them had had about 50 to 65 starts on PET-MAD, where later ones have 112."], "formation_energy_eV": {"reaction": "6 CH4(g) → cyclo[CH2CH2CH2CH2CH2CH]* + 6.5 H2(g)", "rev-vdW-DF2": 4.17, "r²SCAN+rVV10": 4.51, "optB88-vdW": 4.03, "RPBE": 5.94, "range": "1.91 eV, 41% of their mean size (0.48 eV without RPBE)", "signs": "agree"}, "in_rev-vdW-DF2": {"bonded": "C to 1 Ti", "bonds_to_the_slab_Å": {"C1–Ti(s)": [2.23]}, "own_bonds_Å": {"C1–C3": 1.53, "C3–C6": 1.54, "C6–C9": 1.53, "C9–C12": 1.53, "C1–C15": 1.53, "C12–C15": 1.54}, "bader_charge_e": -0.53, "bader_charges_e": {"C1": -0.31, "C3": 0.04, "C6": 0.04, "C9": 0.05, "C12": 0.04, "C15": 0.04}, "work_function_eV": {"clean": 3.17, "with_it": 3.46}, "d_band_centre_of_the_bonded_atoms_when_clean_eV": 0.79, "largest_move_of_a_slab_atom_Å": 0.23, "wavenumbers_cm-1": "47 55 64 121 173 178 237 311 395 434 461 576 772 790 818 853 861 888 918 994 1011 1018 1049 1068 1122 1135 1219 1239 1247 1265 1278 1289 1312 1326 1330 1408 1409 1425 1433 1442 2717 2728 2855 2890 2904 2906 2942 2943 2945 2945 2959", "poses_and_their_eV_above_it_on_the_structures_mesh": [["C to 1 Ti", 0.0], ["C to 1 Ti", 0.04]], "structure_Å": "C1 0.00 0.00 2.28; H2 1.00 0.20 2.72; C3 -0.96 1.10 2.77; H4 -0.55 2.09 2.53; H5 -1.93 1.01 2.21; C6 -1.31 1.03 4.26; H7 -0.40 1.24 4.85; H8 -2.05 1.81 4.51; C9 -1.84 -0.36 4.64; H10 -2.79 -0.54 4.09; H11 -2.08 -0.40 5.71; C12 -0.83 -1.44 4.26; H13 -1.21 -2.44 4.52; H14 0.10 -1.29 4.85; C15 -0.47 -1.38 2.77; H16 -1.40 -1.66 2.22; H17 0.29 -2.14 2.54; Ti(s) 0.35 0.07 0.08"}, "run_times": ["a search for a fragment's poses with the learned potential PET-MAD (113 atoms): 513 s on 16 vCPUs (AMD EPYC).", "relaxations with a learned potential, and not DFT (113 atoms): 24 s on one shared H100.", "rev-vdW-DF2 relaxation of a slab, 6 runs (96 to 113 atoms): 55 to 535 s each on 16 vCPUs (AMD EPYC, Intel Xeon).", "rev-vdW-DF2 single point on a slab, with a search for lower electronic states, 3 runs (96 to 113 atoms): 53 to 501 s each on 16 vCPUs (AMD EPYC, Intel Xeon).", "r²SCAN+rVV10 single point on a slab, with a search for lower electronic states, 2 runs (96 to 113 atoms): 141 to 318 s each on 16 vCPUs (AMD EPYC, Intel Xeon).", "optB88-vdW single point on a slab, with a search for lower electronic states, 2 runs (96 to 113 atoms): 40 to 53 s each on 16 vCPUs (AMD EPYC).", "RPBE single point on a slab, with a search for lower electronic states, 2 runs (96 to 113 atoms): 125 to 140 s each on 16 vCPUs (Intel Xeon).", "rev-vdW-DF2 force constants of an adsorbate by finite differences in the DFT code, 3 runs (113 atoms): 628 to 704 s each on 16 vCPUs (AMD EPYC, Intel Xeon)."]}